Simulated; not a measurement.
{"formula": "NbO(PO4)", "space_group": "P4/n", "property": "electronic permittivity and Born charges", "method": {"name": "HSE06 perturbation theory, with the ions held, on the structure from r²SCAN", "program": "dft", "known_error": "In our tests of HSE06 on 19 crystals without moments, the electronic permittivity was typically 2% from the measured one, and at worst 35% too low."}, "notes": ["The indices and the reflectance, at normal incidence, hold well below the gap and above the vibrations, and the polarisability is by Clausius and Mossotti's relation. A single permittivity is a mean over directions, and the single index and the reflectance follow from the mean electronic permittivity. The principal indices are listed lowest first, and the birefringence is their spread.", "Tensors have x along a and y in the plane of a and b, and a Born tensor is that of the atom at its site's listed position, with a row for each direction of the field. An element's sites are numbered in the structure's order.", "The structure's stability wasn't tested in HSE06.", "The remaining notes are on the crystal's structure and ground state.", "In a wide-gap oxide of Ti, V, Nb, Ta, Mo or W, the gap in r²SCAN is typically 0 to 15% below the measured edge of absorption, by our tests."], "structure": {"origin_choice": 2, "cell": {"a": 6.419, "c": 4.103}, "sites": [["Nb", "2c", 0.25, 0.25, 0.2813], ["P", "2a", 0.25, 0.75, 0], ["O", "2c", 0.25, 0.25, 0.7098], ["O", "8g", 0.0561, 0.7302, 0.786]], "relaxed_in": "r²SCAN", "starting_structure": "a measured one from the Crystallography Open Database"}, "values": {"electronic_permittivity": 3.6, "refractive_index": 1.9, "principal_refractive_indices": [1.893, 1.899, 1.899], "birefringence": 0.006, "reflectance_below_the_gap": 0.096, "electronic_polarisability_Å3_per_formula_unit": 9.37, "electronic_permittivity_tensor": [[3.61, 0, 0], [0, 3.61, 0], [0, 0, 3.58]], "born_charges_e": [{"site": "Nb", "mean": 6.28, "tensor": [[6.29, -0.22, 0], [0.22, 6.29, 0], [0, 0, 6.27]]}, {"site": "P", "mean": 4.87, "tensor": [[5.45, 0.32, 0], [-0.32, 5.45, 0], [0, 0, 3.69]]}, {"site": "O1", "mean": -2.12, "tensor": [[-0.9, 0.02, 0], [-0.02, -0.9, 0], [0, 0, -4.56]]}, {"site": "O2", "mean": -2.26, "tensor": [[-4.14, 0, -1.12], [0.06, -1.28, -0.01], [-0.75, -0.03, -1.35]]}]}, "ground_state": {"method": "r²SCAN", "program": "dft", "energy_above_hull_meV_per_atom": 0, "magnetic_order": "none"}, "run_times": {"this_property": ["HSE06 single point (14 atoms, 16 k-points): 8 s on 16 vCPUs (AMD EPYC).", "HSE06 DFPT permittivity and Born charges with their ground state, 2 runs (14 atoms): 2.0 min (16 k-points) and 4.0 min (54 k-points) on 16 vCPUs (AMD EPYC).", "Together these used 99 vCPU-minutes."]}}